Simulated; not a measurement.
{"formula": "In3AlN4", "space_group": "Cm", "property": "point defect", "of": {"defect": "Mg on Al's site"}, "method": {"name": "r²SCAN supercell at one k-point, searched from several starting structures in PBEsol, corrected for its size, and set against HSE06's band edges", "program": "VASP 6.6.1, with our DFT code for the band edges and the permittivity, and pydefect 0.10.1 for the correction", "known_error": "Twenty-four acceptors' levels were 0.26 eV from measured ones on average, and mostly too deep; formation energies were 0.5 eV off for Schottky and Frenkel pairs, nearly all in halides, and a like calculation of neutral oxygen vacancies was 0.8 eV off."}, "notes": ["Charges from +1 to −1 were calculated, in a supercell of 72 atoms whose images lie 10.3 Å apart. There, at one mean-value k-point, away from Γ, VASP relaxed eight defect structures with PBEsol, and then, with r²SCAN, the best at each charge that the defect held. A relaxation stops, often at its first step in the second functional, once it is predicted to gain under 4 meV more in the first or 8 meV in the second, and that gain is counted. One that runs out of steps may have up to 50 meV left. The size correction (after Kumagai and Oba) uses a static permittivity of 11.2 to 12.2 by axis.", "Only the nearest neighbours are listed, so longer bonds may be left out."], "caution": "Some of these results are doubtful; see the notes after them.", "structure": {"cell": {"a": 12.596, "b": 3.421, "c": 5.952, "beta": 117.86}, "sites": [["In", "2a", 0, 0, 0], ["In", "2a", 0.2424, 0, 0.9055], ["In", "2a", 0.4867, 0, 0.4897], ["Al", "2a", 0.7442, 0, 0.4169], ["N", "2a", 0.1964, 0, 0.2227], ["N", "2a", 0.4326, 0, 0.0973], ["N", "2a", 0.6818, 0, 0.6555], ["N", "2a", 0.9157, 0, 0.5901]], "relaxed_in": "r²SCAN", "starting_structure": "an ordered model of a disordered alloy, made by putting other elements into a structure from the Materials Project or the Crystallography Open Database and relaxing it with the learned potential PET-OMat"}, "values": {"host_band_gap_eV": 1.41, "stable_charges": [0, -1], "transition_levels": [{"charges": "0/-1", "above_valence_band_eV": 0.05, "below_conduction_band_eV": 1.36, "kind": "shallow acceptor"}], "formation_energy_with_fermi_level_at_valence_band_top_eV": {"0": 1.25, "-1": 1.3}, "formation_energy_with_fermi_level_in_mid_gap_eV": 0.59, "growth_for_these_energies": {"chemical_potentials_from_elements_at_0_K_eV": {"Mg": -1.4, "Al": -3.06}, "in_equilibrium_with": ["the phases into which the crystal would decompose, in its place", "elemental In", "solid AlN from the Materials Project", "solid Mg₃N₂ from the Materials Project"]}}, "ground_state": {"method": "r²SCAN", "program": "our DFT code", "energy_above_hull_meV_per_atom": 69, "magnetic_order": "none"}, "notes_on_the_results": {"notes": ["Aligned by the mean electrostatic potential, HSE06's valence-band top lies 0.52 eV below r²SCAN's, and its conduction-band bottom 0.14 eV above r²SCAN's, whose gap is 0.75 eV with the supercell's settings. Unless it is said below, a deep level stays put while those edges move, so its depth changes by that edge's shift.", "The level (0/−1) is shallow: no deeper state of its hole was found by a search that began in PBEsol, and a hydrogen-like model with a calculated band mass of 0.51 free-electron masses binds it by roughly 0.051 eV.", "At a charge of −1, it has 4 N at 2.07 to 2.16 Å, where Al had 4 N at 1.91 to 1.99 Å.", "By these energies the crystal can't form from N₂ at 1000 K and 1 bar (−1.03 eV for N), so, of the growths that its competing phases allow, the one that needs the least of that gas is taken, whether or not it is the best. These energies put the crystal 69 meV per atom above its competing phases of other formulas, so it is taken as level with them, which narrows the chemical potentials' range or fixes them.", "With the Fermi level at the valence-band top, the formation energy is 2.60 eV at a charge of +1. By these runs that charge is never stable, and in a larger cell the defect may not keep it.", "With the Fermi level less than 0.11 eV below the conduction-band bottom its energy is below zero, so it would form until it had pushed the Fermi level back. No growth is in equilibrium with so unstable a crystal. Its own atoms' chemical potentials are on average 0.07 eV higher than those that are used, and one element's may be several times that, which would shift the formation energies, but not the levels.", "The remaining notes are on the crystal's structure and ground state.", "At its size, the gap in r²SCAN is typically 20 to 40% too narrow, by our tests, and can be under half the real one."]}, "run_times": {"this_property": ["Our DFT code, r²SCAN single point (8 atoms, 80 k-points): 5 s on 4 vCPUs (AMD EPYC).", "Our DFT code, HSE06 single point (8 atoms, 135 k-points): 39 s on 16 vCPUs (AMD EPYC).", "Our DFT code, r²SCAN single point with band energies (8 atoms, 225 k-points, bands at 4 k-points): 9 s on 4 vCPUs (AMD EPYC).", "Our DFT code, r²SCAN DFPT Γ-point phonons, permittivity and Born charges with their ground state (8 atoms, 384 k-points, 384-point k-mesh for the density and further k-points of its own for the field's response): 61 s on 16 vCPUs (AMD EPYC).", "pydefect, finite-size charge corrections, 9 runs: 2 to 3 s each on 4 vCPUs, summing to 20 s.", "Its runs, timed or not, include those on the perfect crystal, and any on an element, but not those behind its hull of competing phases."]}}